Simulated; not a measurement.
{"formula": "BaBi2CoO2(PO4)2", "space_group": "P2_1/c", "property": "magnetic ground state among collinear orders", "method": {"name": "r²SCAN+U (U = 2.3 eV on Co)", "program": "dft", "known_error": "On oxides and halides with a U in our tests, it told rightly whether a magnet has a net moment or is an antiferromagnet in 158 of 184, missed measured ordered moments by 0.3 μB on average, and gave an order to 10 of 11 that really have none. Its competing phases and elements may have used any of our builds. Put on one zero, their energies agreed within 0.13 meV per atom in nine of ten, but about one magnetic run in fifty ended in another state."}, "notes": ["The moments are spins alone, and a site's is that within a sphere whose radius is about 0.4 of its atom's shortest bond.", "A label such as O8 counts that element's sites, in the structure's order.", "The values with spin–orbit coupling rest on a further run, with no atom moved and the spins started along c. All the others leave it out.", "In our tests on oxides, the gap in r²SCAN with a U missed measured ones by 0.5 eV on average, and was about as often too wide as too narrow.", "With spin–orbit coupling a gap in r²SCAN+U is usually too narrow, so it needn't be nearer the real one than the gap without."], "caution": "Some of these results are doubtful; see the notes after them.", "values": {"magnetic_order": "ferromagnetic", "kind_of_order_is_decided_in_this_method": false, "net_moment_μB_per_formula_unit": 3.0, "magnetisation_T": 0.16, "site_moments_μB": {"Co": 2.63, "O8": 0.04, "O9": 0.04}, "with_spin_orbit": {"sizes_of_spin_moments_μB": {"Co": 2.63}, "net_spin_moment_μB_per_formula_unit": 3.0}, "without_it_on_the_same_k_points": {"sizes_of_spin_moments_μB": {"Co": 2.63}, "net_spin_moment_μB_per_formula_unit": 3.0}, "list_of_orders": [{"order": "spins opposed in none of the Co–Co pairs at 5.13 Å, all at 5.19 Å and all at 8.81 Å", "energy_meV_per_magnetic_atom": -0.2}, {"order": "spins opposed in none of the Co–Co pairs at 5.13 Å, all at 5.19 Å and none at 8.81 Å", "energy_meV_per_magnetic_atom": -0.2}, {"order": "spins opposed in all of the Co–Co pairs at 5.13 Å, none at 5.19 Å and none at 8.81 Å", "energy_meV_per_magnetic_atom": -0.1}, {"order": "spins opposed in all of the Co–Co pairs at 5.13 Å, none at 5.19 Å and all at 8.81 Å", "energy_meV_per_magnetic_atom": -0.1}, {"order": "parallel spins", "energy_meV_per_magnetic_atom": 0}]}, "structure": {"cell": {"a": 12.096, "b": 5.46, "c": 13.83, "beta": 105.07}, "sites": [["Ba", "4e", 0.1096, 0.1863, 0.3736], ["Bi", "4e", 0.2318, 0.7354, 0.1574], ["Bi", "4e", 0.4672, 0.2088, 0.3211], ["Co", "4e", 0.3592, 0.2448, 0.0725], ["P", "4e", 0.0774, 0.2282, 0.1164], ["P", "4e", 0.3422, 0.7314, 0.4216], ["O", "4e", 0.036, 0.7319, 0.9599], ["O", "4e", 0.0767, 0.5095, 0.6776], ["O", "4e", 0.1021, 0.0578, 0.6946], ["O", "4e", 0.1805, 0.2145, 0.0696], ["O", "4e", 0.2591, 0.684, 0.8212], ["O", "4e", 0.3166, 0.0371, 0.9423], ["O", "4e", 0.3185, 0.597, 0.0028], ["O", "4e", 0.3883, 0.0266, 0.7003], ["O", "4e", 0.3941, 0.5242, 0.6842], ["O", "4e", 0.4657, 0.7386, 0.9147]], "relaxed_in": "r²SCAN+U (U = 2.3 eV on Co)", "starting_structure": "a calculated one from the Open Quantum Materials Database"}, "ground_state": {"method": "r²SCAN+U", "program": "dft", "energy_above_hull_meV_per_atom": 0}, "notes_on_the_results": {"notes": ["By their coarse meshes of k-points, the list's energies can be several meV off.", "The lowest orders that were compared lie within 1 meV per magnetic atom of each other, so in this method the crystal would order only below about 10 K, if at all, unless other pairs of spins couple more strongly.", "The magnetic order is undecided, since the lowest states are too close to rank with confidence. One of them has opposed spins and no net moment, and the values are for another.", "No state is clearly lower than this one, of those found from 14 collinear starts. The list's distances and energies, per Co, are from rougher runs with fewer k-points, on the structure relaxed from parallel spins. With the two compared states relaxed and with the full k-points, the lowest of them lies 0.1 meV per Co below this state, which is too little to count. The gap depends on the order: in r²SCAN+U and on the same k-points, another state, with opposed spins and no net moment, has a gap that is 0.08 eV wider. The list leaves out further states, from −0.1 up.", "The electrons with a U may settle in several states, and this is the lowest that a search found in this cell.", "The ground state's band edges weren't searched for again with spin–orbit coupling, so its gap with that may be too wide."]}}